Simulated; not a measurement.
{"formula": "Mo9Ni7P6", "space_group": "P-1", "property": "relaxed structure and formation energy", "method": {"name": "r²SCAN", "program": "dft", "known_error": "On compounds other than oxides and halides in our tests, it missed measured formation enthalpies by 0.06 eV per atom and volumes by 1.6% on average. Its competing phases and elements may have used any of our builds. Put on one zero, their energies agreed within 0.13 meV per atom in nine of ten, but about one magnetic run in fifty ended in another state."}, "notes": ["A learned potential took the relaxation's first steps, and DFT finished it. No distortion of lower symmetry was looked for, except any that an order of spins or orbitals brings, so the crystal may be unstable against one.", "The hull is built from a list of measured and predicted phases of these elements, in the same method. Most of those were relaxed by a learned potential and then loosely by DFT, which in a few left the potential's cell as it was.", "In our tests the cohesive energies of 22 transition metals missed by 0.4 eV per atom on average, and a compound carries its elements' errors in proportion.", "The states at the Fermi level are averaged over about 0.1 eV.", "A label such as Mo1 counts that element's sites, in the structure's order.", "The formation energy is relative to bcc Mo, ferromagnetic fcc Ni and black P (measured enthalpies usually start from red P or else from white P, which lies higher).", "Our list of phases has no other structure of this formula, so none was compared.", "The relaxed crystal is itself among the listed phases, one from the Materials Project."], "values": {"formation_energy_eV_per_atom": -0.46, "energy_above_hull_meV_per_atom": 19, "cohesive_energy_eV_per_atom": 5.17, "band_gap_eV": 0.0, "states_at_fermi_level_per_eV_per_atom": 0.65, "unenhanced_sommerfeld_coefficient_mJ_per_K2_per_mol_of_atoms": 1.54, "density_g_per_cm3": 8.78, "volume_Å3_per_atom": 12.55, "magnetic_order": "none", "dimensions_of_bonding": 3, "is_polar": false, "nearest_neighbours_Å": {"Ni–P": 2.17, "Mo–P": 2.43}, "neighbours": {"Mo1": "6 P (2 at 2.55, 2 at 2.61 and 2 at 2.66 Å) and 8 Mo at 2.79 to 2.90 Å [MoP₆ octahedron]", "Mo2": "4 P (1 at 2.48, 1 at 2.49 and 2 at 2.58 Å), 5 Ni at 2.58 to 2.74 Å and 6 Mo at 2.79 to 3.28 Å", "Mo3": "4 P (1 at 2.48, 1 at 2.52 and 2 at 2.58 Å), 4 Ni at 2.59 to 2.73 Å and 7 Mo at 2.89 to 3.28 Å", "Mo4": "4 P (1 at 2.43, 1 at 2.55 and 2 at 2.57 Å), 4 Ni at 2.66 to 2.94 Å and 8 Mo at 2.87 to 3.40 Å", "Mo5": "4 P at 2.45 to 2.60 Å, 5 Ni at 2.67 to 2.97 Å and 7 Mo at 2.79 to 3.39 Å", "Ni1": "2 P at 2.22 Å (180° apart), 4 Ni (2 at 2.57 and 2 at 2.59 Å) and 6 Mo (2 at 2.67, 2 at 2.69 and 2 at 2.94 Å)", "Ni2": "2 P at 2.18 and 2.22 Å (152° apart), 5 Ni at 2.56 to 2.77 Å and 5 Mo at 2.58 to 2.97 Å", "Ni3": "3 P (1 at 2.17, 1 at 2.18 and 1 at 2.20 Å), 3 Ni (1 at 2.62, 1 at 2.64 and 1 at 2.68 Å) and 6 Mo at 2.67 to 2.79 Å", "Ni4": "2 P at 2.19 and 2.24 Å (113° apart), 6 Ni at 2.56 to 2.77 Å and 4 Mo at 2.66 to 2.74 Å [2 more P at 2.96 to 2.97 Å]", "P1": "2 Ni at 2.19 and 2.20 Å (74° apart) and 7 Mo at 2.43 to 2.61 Å", "P2 and P3": "3 Ni at 2.17 to 2.24 Å and 6 Mo at 2.45 to 2.66 Å"}, "lowest_mixture_of_other_formulas": [{"formula": "MoNiP", "space_group": "P-62m", "share_of_atoms": 0.75, "formation_energy_eV_per_atom": -0.579, "structure_is_from": "the Materials Project"}, {"formula": "Mo2Ni3P", "space_group": "P6_3/mmc", "share_of_atoms": 0.136, "formation_energy_eV_per_atom": -0.322, "structure_is_from": "the Materials Project"}, {"formula": "Mo", "share_of_atoms": 0.114}], "energy_above_that_mixture_meV_per_atom": 19}, "structure": {"cell": {"a": 6.985, "b": 7.007, "c": 7.031, "alpha": 68.86, "beta": 72.61, "gamma": 60.48}, "sites": [["Mo", "1a", 0, 0, 0], ["Mo", "2i", 0.0578, 0.1364, 0.5531], ["Mo", "2i", 0.0744, 0.5305, 0.1545], ["Mo", "2i", 0.3004, 0.0529, 0.1605], ["Mo", "2i", 0.4352, 0.7169, 0.861], ["Ni", "1f", 0.5, 0, 0.5], ["Ni", "2i", 0.2198, 0.417, 0.4952], ["Ni", "2i", 0.3559, 0.3812, 0.83], ["Ni", "2i", 0.3665, 0.7154, 0.5035], ["P", "2i", 0.1003, 0.7348, 0.7677], ["P", "2i", 0.2982, 0.1291, 0.7748], ["P", "2i", 0.3002, 0.6664, 0.2362]], "relaxed_in": "r²SCAN", "before_relaxation": {"source": "a calculated one from the Materials Project", "space_group": "P-1", "cell": {"a": 7.018, "b": 7.05, "c": 7.069, "alpha": 68.93, "beta": 72.8, "gamma": 60.45}, "sites": [["Mo", "1a", 0, 0, 0], ["Mo", "2i", 0.0592, 0.1342, 0.5571], ["Mo", "2i", 0.0754, 0.5314, 0.1522], ["Mo", "2i", 0.3005, 0.0528, 0.1611], ["Mo", "2i", 0.4368, 0.7152, 0.8587], ["Ni", "1f", 0.5, 0, 0.5], ["Ni", "2i", 0.2172, 0.4194, 0.4968], ["Ni", "2i", 0.3557, 0.3801, 0.831], ["Ni", "2i", 0.3664, 0.7147, 0.5014], ["P", "2i", 0.0992, 0.7351, 0.7655], ["P", "2i", 0.2975, 0.1264, 0.7776], ["P", "2i", 0.2996, 0.667, 0.2324]]}}, "notes_on_the_results": {"notes": ["Through its 6 P, Mo1 shares faces with 8 Mo, and corners with 8 Mo (Mo–P–Mo 121 to 125°) and 16 Ni. Through their 4 P, Mo2 and Mo3 each share a face with 1 Mo, edges with 4 Mo and 1 Ni, and corners with 11 Mo (Mo–P–Mo 71 to 145°) and 8 Ni. Through their 4 P, Mo4 and Mo5 each share a face with 1 Mo, edges with 4 Mo and 1 Ni, and corners with 10 Mo (Mo–P–Mo 71 to 144°) and 9 Ni. Through their 2 P, Ni1 and Ni2 each share corners with 12 Mo and 4 Ni (Ni–P–Ni 71 to 117°). Through its 3 P, Ni3 shares edges with 3 Mo, and corners with 13 Mo and 5 Ni (Ni–P–Ni 73 to 117°). Through its 2 P, Ni4 shares an edge with 1 Mo, and corners with 11 Mo and 3 Ni (Ni–P–Ni 73 to 78°).", "No lower state came from starting with parallel or opposed spins."]}, "run_times": {"relaxation_and_ground_state": ["The learned potential PET-OMat, first guess at the structure, which DFT may not use (22 atoms): 20 s on 4 vCPUs (AMD EPYC).", "r²SCAN single point, 8 runs: from 22 s to 73 s (both of those: 22 atoms, 5×5×5 k-mesh, spin-polarised, light settings) on 16 vCPUs, summing to 4.8 min.", "r²SCAN single point, 4 runs (22 atoms, 5×5×5 k-mesh, spin-polarised, light settings): 3 to 4 s each on one H100 GPU, summing to 15 s.", "r²SCAN single point, 5 runs (22 atoms, light settings): from 49 s to 2.2 min (both of those: 5×5×5 k-mesh, spin-polarised) on 4 vCPUs, summing to 6.4 min.", "r²SCAN relaxation (22 atoms, 180 k-points, 6 steps): 5 s on one H100 GPU.", "r²SCAN single point with band energies (22 atoms, 180 k-points, bands at 434 k-points): 68 s on 16 vCPUs (Intel Xeon).", "Together these used 2.0 vCPU-hours and 19 s of an H100."]}}